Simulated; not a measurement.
{"formula": "Ba2PdZrO6", "space_group": "Fm-3m", "property": "relaxed structure and formation energy", "method": {"name": "r²SCAN", "program": "dft", "known_error": "On oxides and halides in our tests, it missed measured formation enthalpies by 0.07 eV per atom and volumes by 1% on average. Its competing phases and elements may have used any of our builds. Put on one zero, their energies agreed within 0.13 meV per atom in nine of ten, but about one magnetic run in fifty ended in another state."}, "notes": ["A learned potential took the relaxation's first steps, and DFT finished it. No distortion of lower symmetry was looked for, except any that an order of spins or orbitals brings, so the crystal may be unstable against one.", "The hull is built from a list of measured and predicted phases of these elements, in the same method. Most of those were relaxed by a learned potential and then loosely by DFT, which in a few left the potential's cell as it was.", "In our tests the cohesive energies of 22 transition metals missed by 0.4 eV per atom on average, and a compound carries its elements' errors in proportion.", "The formation energy is relative to bcc Ba, fcc Pd (ferromagnetic in r²SCAN, unlike the real metal; the moments lower that metal by about 10 meV per Pd atom), ω-Zr (lower in r²SCAN than its usual form) and O₂ molecules.", "Our list of phases has no other structure of this formula, so none was compared.", "In our tests on compounds of Rh, Ir, Pd, Pt or Au with oxygen or a halogen, the gap in r²SCAN was typically 30 to 50% narrower than HSE06's, which may itself be too wide."], "values": {"formation_energy_eV_per_atom": -2.621, "energy_above_hull_meV_per_atom": 9, "cohesive_energy_eV_per_atom": 5.71, "band_gap_eV": 1.46, "gap_is_direct": true, "least_direct_gap_eV": 1.46, "density_g_per_cm3": 6.87, "volume_Å3_per_atom": 13.74, "magnetic_order": "none", "dimensions_of_bonding": 3, "is_polar": false, "nearest_neighbours_Å": {"Pd–O": 2.01, "Zr–O": 2.08, "Ba–O": 2.9}, "neighbours": {"Ba": "12 O at 2.90 Å [BaO₁₂ cuboctahedron]", "Pd": "6 O at 2.01 Å [PdO₆ octahedron]", "Zr": "6 O at 2.08 Å [ZrO₆ octahedron]", "O": "1 Pd at 2.01 Å, 1 Zr at 2.08 Å (Pd–O–Zr 180°) and 4 Ba at 2.90 Å"}, "shortest_distances_of_other_pairs_Å": {"Ba–Pd": 3.55, "Ba–Zr": 3.55}, "lowest_mixture_of_other_formulas": [{"formula": "BaPdO3", "space_group": "P6_3cm", "share_of_atoms": 0.5, "formation_energy_eV_per_atom": -1.664, "structure_is_by_analogy": true}, {"formula": "BaZrO3", "space_group": "Pm-3m", "share_of_atoms": 0.5, "formation_energy_eV_per_atom": -3.596, "structure_is_from": "the Materials Project"}], "energy_above_that_mixture_meV_per_atom": 9}, "structure": {"cell": {"a": 8.191}, "sites": [["Ba", "8c", 0.25, 0.25, 0.25], ["Pd", "4a", 0, 0, 0], ["Zr", "4b", 0.5, 0.5, 0.5], ["O", "24e", 0.2458, 0, 0]], "relaxed_in": "r²SCAN", "before_relaxation": {"source": "a calculated one from the Alexandria database", "space_group": "Fm-3m", "cell": {"a": 8.302}, "sites": [["Ba", "8c", 0.25, 0.25, 0.25], ["Pd", "4a", 0, 0, 0], ["Zr", "4b", 0.5, 0.5, 0.5], ["O", "24e", 0.2463, 0, 0]]}}, "notes_on_the_results": {"notes": ["Through its 12 O, Ba shares faces with 6 Ba, 4 Pd and 4 Zr, and corners with 12 Ba. Through its 6 O, Pd shares faces with 8 Ba, and corners with 6 Zr. Through its 6 O, Zr shares faces with 8 Ba, and corners with 6 Pd.", "No moments survive from a start with parallel spins.", "The band gap is direct, at X."]}, "run_times": {"relaxation_and_ground_state": ["The learned potential PET-MAD, first guess at the structure, which DFT may not use (10 atoms): 20 s on 4 vCPUs (AMD EPYC).", "r²SCAN single point, 2 runs (10 atoms): 10 s (4×4×4 k-mesh, spin-polarised) and 11 s (7×7×7 k-mesh) on 4 vCPUs (AMD EPYC).", "r²SCAN relaxation (10 atoms, 4×4×4 k-mesh, 4 steps): 7 s on 4 vCPUs (AMD EPYC).", "r²SCAN single point with band energies, 2 runs (10 atoms, 4×4×4 k-mesh): 6 s (bands at 13 k-points) and 10 s (bands at 33 k-points) on 4 vCPUs (AMD EPYC).", "Together these used 4.3 vCPU-minutes."]}}